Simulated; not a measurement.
{"formula": "TiSe2", "space_group": "P-3m1", "property": "Seebeck coefficient against doping and temperature", "of": {"carriers": "holes"}, "method": {"name": "Boltzmann equation at a constant relaxation time, on HSE06's bands with spin–orbit coupling, as our own script fitted them to its levels and r²SCAN's", "program": "The DFT code and BoltzTraP2 26.3.1", "known_error": "In our tests on five undoped semimetals at 300 K, it had the wrong sign in two, and missed the measured coefficients by 8 to 79 μV/K, while it gave another, Fe₂VAl, a false gap of about 1 eV. Our only test on a doped crystal whose bands overlap by over 0.1 eV in r²SCAN was Cu₃SbSe₄, which is really a semiconductor, and there it missed measured coefficients by up to 370 μV/K."}, "notes": ["BoltzTraP2 interpolated the bands from 492 k-points that symmetry leaves distinct, and misses further points near the edges by about 3 meV.", "Each mass is that of one parabolic band with as many holes and the same conductivity or Seebeck coefficient. Those are of the holes alone, and count the undoped crystal's own among them.", "The values without an axis are for grains of all orientations side by side.", "While one sign of carrier conducts, the coefficient depends on how the relaxation time changes with energy, and not on its length. The second set of values has scattering in proportion to the density of states, which in doped crystals missed measurements by more, nearly always falling short, and sometimes had the wrong sign. Among undoped semimetals it had the measured sign in CoSi, NbP, NbAs and TaAs, but on r²SCAN's bands not in Fe₂VAl.", "Doping only moves the Fermi level in the static crystal's bands, which is crude at 10²¹ per cm³. Phonon drag and polarons are left out, and whether the crystal can be so doped or so heated isn't calculated."], "caution": "Some of these results are doubtful; see the notes after them.", "values": {"net_doping_per_cm3": [1e+18, 1e+19, 1e+20, 1e+21], "seebeck_coefficient_microvolt_per_K": {"300 K": [-15, -14, 4, 18], "600 K": [-17, -15, 5, 35], "900 K": [-15, -14, 3, 50]}, "seebeck_coefficient_with_scattering_by_density_of_states_microvolt_per_K": {"300 K": [83, 83, 70, -2], "600 K": [74, 73, 58, -8], "900 K": [59, 58, 48, -8]}, "seebeck_coefficient_by_axis_microvolt_per_K": {"a": {"300 K": [-11, -10, 7, 16], "600 K": [-13, -11, 8, 30], "900 K": [-14, -12, 4, 44]}, "c": {"300 K": [-115, -115, -96, 50], "600 K": [-109, -107, -72, 88], "900 K": [-53, -50, -14, 117]}}, "conductivity_over_relaxation_time_1e18_per_ohm_m_s": {"300 K": [24, 24, 23, 69], "600 K": [28, 28, 28, 68], "900 K": [34, 34, 34, 67]}, "conductivity_over_relaxation_time_by_axis_1e18_per_ohm_m_s": {"a": {"300 K": [34, 34, 34, 95], "600 K": [41, 41, 41, 93], "900 K": [49, 49, 50, 91]}, "c": {"300 K": [2.9, 2.7, 1.7, 16], "600 K": [3.3, 3.3, 2.7, 17], "900 K": [4.3, 4.2, 4.0, 17]}}, "undoped_seebeck_coefficient_microvolt_per_K": {"300 K": -16, "600 K": -17, "900 K": -16}, "undoped_seebeck_coefficient_with_scattering_by_density_of_states_microvolt_per_K": {"300 K": 83, "600 K": 74, "900 K": 59}, "undoped_seebeck_coefficient_by_axis_microvolt_per_K": {"a": {"300 K": -11, "600 K": -13, "900 K": -14}, "c": {"300 K": -115, "600 K": -109, "900 K": -53}}, "undoped_conductivity_over_relaxation_time_1e18_per_ohm_m_s": {"300 K": 24, "600 K": 28, "900 K": 34}, "undoped_conductivity_over_relaxation_time_by_axis_1e18_per_ohm_m_s": {"a": {"300 K": 34, "600 K": 41, "900 K": 49}, "c": {"300 K": 2.9, "600 K": 3.3, "900 K": 4.3}}, "undoped_carriers_of_each_sign_per_cm3": {"300 K": 1.2e+20, "600 K": 1.5e+20, "900 K": 2.1e+20}, "fermi_level_below_the_valence_band_top_eV": {"300 K": [0.28, 0.28, 0.31, 0.7], "600 K": [0.3, 0.31, 0.34, 0.69], "900 K": [0.34, 0.34, 0.37, 0.68]}, "conductivity_mass_in_electron_masses": {"300 K": [0.19, 0.19, 0.2, 0.41], "600 K": [0.21, 0.21, 0.22, 0.42], "900 K": [0.25, 0.25, 0.26, 0.43]}, "seebeck_mass_in_electron_masses": {"300 K": [0.31, 0.31, 0.31, 0.61], "600 K": [0.33, 0.33, 0.33, 0.59], "900 K": [0.36, 0.36, 0.37, 0.59]}, "highest_power_factor_over_relaxation_time_1e10_W_per_m_K2_s": {"300 K": 2.4, "600 K": 8.3, "900 K": 17}, "doping_at_that_power_factor_per_cm3": {"300 K": 9e+20, "600 K": 1e+21, "900 K": 1e+21}, "seebeck_coefficient_at_that_power_factor_microvolt_per_K": {"300 K": 19, "600 K": 35, "900 K": 50}, "overlap_of_these_bands_eV": 0.31}, "structure": {"cell": {"a": 3.543, "c": 6.083}, "sites": [["Ti", "1a", 0, 0, 0], ["Se", "2d", "1/3", "2/3", 0.2501]], "relaxed_in": "r²SCAN+rVV10", "starting_structure": "a measured one from the Crystallography Open Database"}, "ground_state": {"method": "r²SCAN+rVV10", "program": "dft", "energy_above_hull_meV_per_atom": 0, "magnetic_order": "none"}, "notes_on_the_results": {"notes": ["The bands are r²SCAN's, corrected by a fit to HSE06's own levels at 89 k-points. Near the edges the fit misses a point that is left out of it by about 5 meV, on average.", "The bands have an overlap of 0.31 eV, against an overlap of 0.53 eV in r²SCAN with spin–orbit coupling. A narrow gap or an overlap can change much with the method, and these results with it.", "Within 0.3 eV of their top, the valence bands have maxima at Γ (one valley) and at Γ (one valley, 0.29 eV lower).", "If the real crystal has a gap, even HSE06 may leave it too narrow or closed, since the structure was relaxed without one, which can move the bonds that set it.", "The undoped crystal's own electrons and holes change the coefficient by 10 μV/K or more up to 10²⁰ per cm³ at 300 K, up to 10²⁰ at 600 K and up to 10²⁰ at 900 K, and the second set's often at heavier doping and lower temperature too. Those values, of which some even have their sign reversed, hang on the overlap, and on giving electrons and holes the same relaxation time.", "The undoped values hang on the overlap, and the coefficient above all on the assumption that electrons and holes have the same relaxation time. At 300, 600 and 900 K the two sets disagree even in its sign, so the bands alone don't settle it.", "The highest power factor is sought among the dopings of 10¹⁷ to 10²¹ per cm³ that give the coefficient the carriers' own sign, and leave the Fermi level within 0.5 eV of the overlap. At 600 and 900 K it is still rising at one of those limits. At 300, 600 and 900 K its coefficient is under 100 μV/K in size, so the carriers' own conduction of heat would leave a poor thermoelectric.", "The remaining notes are on the crystal's structure and ground state.", "Only estimates put some other structures of this formula higher, so one may still be lower. They rest on stored DFT results in the DFT code's r²SCAN, shifted by a fit to the scale of the DFT code's r²SCAN+rVV10. Only the shift depends on structures that a learned potential relaxed."]}, "run_times": {"this_property": ["r²SCAN single point, 2 runs (3 atoms): 2 s (196 k-points) and 9 s (3,600 k-points) on 4 vCPUs (AMD EPYC).", "r²SCAN single point with band energies, 2 runs (3 atoms, 847 k-points): 5 s (bands at 26 k-points) and 9 s (bands at 348 k-points) on 4 vCPUs (Intel Xeon).", "r²SCAN single point with band energies (3 atoms, 847 k-points, bands at 1,356 k-points): 10 s on 16 vCPUs (AMD EPYC).", "r²SCAN+SOC single point with band energies, 5 runs (3 atoms, 972 k-points): from 13 s (bands at 76 k-points) to 19 s (bands at 244 k-points) on 16 vCPUs, summing to 87 s.", "r²SCAN+SOC single point with band energies, 2 runs (3 atoms, 972 k-points): 22 s (bands at 24 k-points) and 33 s (bands at 16 k-points) on 4 vCPUs.", "Gaussian-process model of a hybrid's correction to the bands, 4 runs: 1 to 2 s each on 4 vCPUs (AMD EPYC), summing to 5 s.", "HSE06+SOC single point with band energies, 3 runs (3 atoms, 144 k-points, light settings): from 2.3 min (bands at 20 k-points) to 6.9 min (bands at 25 k-points) on 16 vCPUs, summing to 11 min.", "BoltzTraP2, band interpolation and Boltzmann transport (3 atoms, 6 bands, 492 irreducible k-points): 10 s on 4 vCPUs (AMD EPYC).", "BoltzTraP2, band interpolation and search for valleys (3 atoms, 6 bands, 492 irreducible k-points): 7 s on 4 vCPUs (AMD EPYC).", "Together these used 3.6 vCPU-hours."]}}